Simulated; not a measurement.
{"series": "Single impacts of Ar at 25 eV on fluorinated monoclinic HfO₂(-111), with 18.3 F per nm², after adding 6.1 HF per nm², along the normal", "what_changes": "the aim", "about": "These values are gathered from the members' own records, and the series may have further members that aren't given here. A pair of members is compared in the methods that have both. The methods disagree on it if two put it in opposite orders, each by more than any stated margin, and it's otherwise too close to tell if one is within that margin. Signs are counted likewise. A percentage is null where the mean size is within the margin. Agreement between methods doesn't show that they're right.", "quantities": [{"quantity": "the share of its energy that the projectile takes away, in %", "methods_and_checks": ["Each value is from one trajectory of a neutral atom into a slab at rest, by Born–Oppenheimer dynamics in VASP in the functional that is named. It hasn't been checked against measurements. The periodic cells are small, which can change what leaves and the damage. Such cells were tested against much larger ones with Ar, on a learned potential. Where either cell lost an atom off its top, both lost as many in about 70%. The counts of broken bonds differed by 28% of their mean. Bonds are judged by distance."], "members": [{"member": "a point 0.1 Å from the highest Hf atom", "note": "In r²SCAN: The Ar is reflected, and keeps 3.95 eV (15.8% of its energy). Nothing else leaves within 293 fs. Once relaxed, atoms of the slab that have moved by over 1 Å: 8 F and 2 H (the deepest began 2.2 Å beneath the host's top), of which 4 took a like atom's place (3 with no change of bonds, as when a group turns). The furthest move is 6.86 Å. Bonds between its remaining atoms that are broken: 2 Hf–F, 1 O–H and 1 F–H. New ones: 3 Hf–F and 1 F–H (0.98 to 2.45 Å). Still in the cell, but no longer within a bond's length of the slab: HF. Its own record lists a doubt.", "r²SCAN": 15.8}, {"member": "point 1 of an evenly scattered sequence", "note": "In r²SCAN: The Ar is reflected, and keeps 1.76 eV (7.0% of its energy). Nothing else leaves within 375 fs. No bond is left broken or new. Its own record lists a doubt.", "r²SCAN": 7.0}]}, {"quantity": "the projectile's greatest depth beneath the host's highest atom, in Å", "methods_and_checks": ["Each value is from one trajectory of a neutral atom into a slab at rest, by Born–Oppenheimer dynamics in VASP in the functional that is named. It hasn't been checked against measurements."], "members": [{"member": "a point 0.1 Å from the highest Hf atom", "note": "Its own record lists a doubt.", "r²SCAN": -1.71}, {"member": "point 1 of an evenly scattered sequence", "note": "Its own record lists a doubt.", "r²SCAN": 2.63}]}, {"quantity": "the greatest kinetic energy of any of the slab's atoms, in eV", "methods_and_checks": ["Each value is from one trajectory of a neutral atom into a slab at rest, by Born–Oppenheimer dynamics in VASP in the functional that is named. It hasn't been checked against measurements."], "members": [{"member": "a point 0.1 Å from the highest Hf atom", "note": "Its own record lists a doubt.", "r²SCAN": 9.25}, {"member": "point 1 of an evenly scattered sequence", "note": "Its own record lists a doubt.", "r²SCAN": 12.07}]}, {"quantity": "the potential energy at the step with the greatest force on the projectile, in eV", "methods_and_checks": ["Single points in VASP on structures from one r²SCAN trajectory for each member, counted from the slab at rest and the projectile far away. All the methods share those structures, and what an impact leaves is partly chance, so their agreement doesn't make a jump between members a trend. No such energy has been checked against a measurement."], "members": [{"member": "a point 0.1 Å from the highest Hf atom", "note": "Its own record lists a doubt.", "r²SCAN": 11.96, "r²SCAN+rVV10": 11.82, "PBEsol": 11.44, "RPBE": 12.66}, {"member": "point 1 of an evenly scattered sequence", "note": "Its own record lists a doubt.", "r²SCAN": 7.99, "r²SCAN+rVV10": 7.78, "PBEsol": 7.45, "RPBE": 8.67}], "agreement": {"margin": 0.2, "all methods": {"on_each_member's_sign": {"agree": 2, "disagree": 0}, "on_each_pair's_order": {"agree": 1, "disagree": 0}}, "r²SCAN+rVV10 against r²SCAN": {"on_each_member's_sign": {"agree": 2, "disagree": 0}, "on_each_pair's_order": {"agree": 1, "disagree": 0}, "mean_difference": -0.175, "mean_absolute_difference_as_percent_of_the_mean_size": 1.8, "mean_absolute_difference_in_changes_between_members_as_percent_of_their_mean_size": 1.8}, "PBEsol against r²SCAN": {"on_each_member's_sign": {"agree": 2, "disagree": 0}, "on_each_pair's_order": {"agree": 1, "disagree": 0}, "mean_difference": -0.53, "mean_absolute_difference_as_percent_of_the_mean_size": 5.3, "mean_absolute_difference_in_changes_between_members_as_percent_of_their_mean_size": 0.5}, "RPBE against r²SCAN": {"on_each_member's_sign": {"agree": 2, "disagree": 0}, "on_each_pair's_order": {"agree": 1, "disagree": 0}, "mean_difference": 0.69, "mean_absolute_difference_as_percent_of_the_mean_size": 6.9, "mean_absolute_difference_in_changes_between_members_as_percent_of_their_mean_size": 0.5}}}]}